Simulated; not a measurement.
{"formula": "Ca(OH)Cl", "space_group": "P6_3mc", "property": "electric field gradients and quadrupole couplings", "method": {"name": "r²SCAN", "program": "dft", "known_error": "In our tests on 74 crystals, 83 quadrupole couplings of various elements lay typically 10% from the measured ones, and within 25% four times in five, though small ones can be far off."}, "notes": ["The gradients are for atoms at rest. Vzz is the tensor's principal value of largest size. A coupling is the size of eQVzz/h, for the isotope's tabulated quadrupole moment Q (Stone, IAEA, INDC(NDS)-0833, 2021).", "Our tests had no ²H. Where water or a CH₃, NH₃ or NH₄ group turns, a measured coupling is an average, and can be far smaller.", "The remaining notes are on the crystal's structure and ground state.", "The gap in r²SCAN is typically 20 to 30% too narrow, by our tests."], "structure": {"cell": {"a": 3.866, "c": 9.81}, "sites": [["Ca", "2b", "1/3", "2/3", 0], ["O", "2a", 0, 0, 0.0667], ["H", "2a", 0, 0, 0.1652], ["Cl", "2b", "1/3", "2/3", 0.3164]], "relaxed_in": "r²SCAN", "starting_structure": "a calculated one from the Materials Project"}, "values": {"sites": {"Ca": {"Vzz_1e21_V_per_m2": 3.92, "asymmetry": 0.0, "isotope": "43Ca", "quadrupole_coupling_size_MHz": 3.87, "highest_NQR_line_MHz": 0.828}, "O": {"Vzz_1e21_V_per_m2": 11.9, "asymmetry": 0.0, "isotope": "17O", "quadrupole_coupling_size_MHz": 7.34, "highest_NQR_line_MHz": 2.2}, "H": {"Vzz_1e21_V_per_m2": 4.31, "asymmetry": 0.0, "isotope": "2H", "quadrupole_coupling_size_MHz": 0.298, "highest_NQR_line_MHz": 0.223}, "Cl": {"Vzz_1e21_V_per_m2": 1.74, "asymmetry": 0.0, "Vzz_axis": "along c", "isotope": "35Cl", "quadrupole_coupling_size_MHz": 3.44, "highest_NQR_line_MHz": 1.72}}}, "ground_state": {"method": "r²SCAN", "program": "dft", "energy_above_hull_meV_per_atom": 0, "magnetic_order": "none"}, "notes_on_the_results": {"notes": ["By Löwdin's projections, Cl's p orbital along the axis of Vzz holds 1.83 electrons, and the two across it 1.87 each on average. These counts move charge from anions to cations, so they compare only between sites with like neighbours, and to about 0.03 electron. In our tests an imbalance of under 0.2 electron followed the gradient poorly."]}, "run_times": {"this_property": ["r²SCAN single point with electric field gradients (8 atoms, 400 k-points): 5 s on 4 vCPUs (AMD EPYC).", "r²SCAN single point (8 atoms, 400 k-points): 8 s on 4 vCPUs (AMD EPYC).", "Together these used 52 vCPU-seconds."]}}